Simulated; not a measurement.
{"formula": "Yb2SiS4", "space_group": "P2_1/m", "property": "refractive index and optical absorption", "method": {"name": "r²SCAN by independent particles, moved to HSE06's gap, without excitons, local fields, phonons or spin–orbit coupling", "program": "dft", "known_error": "We have no test on compounds of ytterbium, and in our tests on 54 other crystals with direct gaps over 1.2 eV, it missed the refractive index measured below the gap by 3% on average."}, "notes": ["The onsets share the error of HSE06's gap. In our tests on two compounds of divalent ytterbium, HSE06's gap without spin–orbit coupling was 0.3 and 0.85 eV narrower than the measured one.", "HSE06 puts ytterbium's filled 4f levels too high, so a gap that starts from them is too narrow, and far too narrow with the coupling.", "Coordinates of k are in the reciprocal axes of the conventional cell.", "The remaining notes are on the crystal's structure and ground state.", "r²SCAN binds trivalent Yb too weakly, by about 0.6 eV for each Yb atom beyond its usual error, and divalent YbCl₂ by 0.4, in our tests against measurement.", "r²SCAN puts ytterbium's filled 4f states too high, so the real gap may be much wider than r²SCAN's.", "With spin–orbit coupling a gap in r²SCAN is usually too narrow, so it needn't be nearer the real one than the gap without."], "caution": "Some of these results are doubtful; see the notes after them.", "values": {"refractive_index_at_long_wavelengths": 2.43, "electronic_permittivity": 5.9, "refractive_index_at_589_nm": 2.94, "refractive_index_at_589_nm_by_polarisation": {"along b": 2.65, "nearly perpendicular to the bc plane": 2.84, "at 4° from c": 3.34}, "birefringence_at_long_wavelengths": 0.214, "birefringence_at_589_nm": 0.697, "abbe_number": null, "onset_of_direct_absorption_at_1_per_μm_eV": 2.03, "onset_above_band_gap_eV": 0.04, "onset_of_direct_absorption_at_10_per_μm_eV": 2.35, "direct_absorption_at_589_nm_per_μm": 5.1, "efficiency_of_an_ideal_solar_cell_0.5_μm_thick_by_direct_absorption_percent": 21.6}, "structure": {"cell": {"a": 6.386, "b": 6.53, "c": 7.602, "beta": 107.46}, "sites": [["Yb", "2e", 0.2199, 0.25, 0.0538], ["Yb", "2e", 0.2515, 0.25, 0.563], ["Si", "2e", 0.7621, 0.25, 0.1939], ["S", "2e", 0.5718, 0.25, 0.3783], ["S", "2e", 0.5821, 0.25, 0.9119], ["S", "4f", 0.0118, 0.5015, 0.7463]], "relaxed_in": "r²SCAN", "starting_structure": "a calculated one from the Open Quantum Materials Database"}, "ground_state": {"method": "r²SCAN", "program": "dft", "energy_above_hull_meV_per_atom": 62, "magnetic_order": "none"}, "notes_on_the_results": {"notes": ["The shift to HSE06's gap, of 1.86 eV, is probably set by d or f levels. It would then be false for the other transitions, and this spectrum far from the real one.", "Every transition is moved up by 1.86 eV, which makes the least direct gap 2.02 eV, as in HSE06. The band gap in HSE06 is 1.99 eV, and without phonons nothing is absorbed between the two.", "The transition across r²SCAN's least direct gap, at the zone-boundary point k = (0.5, 0, 0), is weak: its Kane energy 2|p|²/m is 0.05 eV, as a mean over polarisations. That is summed over the 6 transitions within about 0.03 eV of the lowest. No transition at that point up to 3.0 eV higher has a mean Kane energy of 1 eV.", "The polarisations' onsets lie close together: their spread, from where one reaches 1 per μm to where all do, is 0.07 eV.", "Up to 9 eV, the mean ε₂, smoothed by 0.1 eV, has peaks of 3.2 at 3.5 eV and 8.9 at 8.8 eV.", "Light of 589 nm lies above the direct gap, so the index there is the real part of a complex one, which we haven't tested and which can change fast with the wavelength. The mean index doesn't rise from 656 nm to 486, where it is 2.69 and 2.60, so it has no Abbe number.", "The mean indices, the absorption, its onsets and the efficiency are from n and k averaged over the three principal polarisations, whose permittivities are the eigenvalues of the complex tensor. The electronic permittivity is the mean of those eigenvalues in the static limit, and so needn't be the mean index squared. At 589 nm the three polarisations have indices of 2.65, 2.84 and 3.34, and coefficients 4πk/λ of 5.9, 1.7 and 7.7 per μm. Where the polarisations differ much, a real film or powder can be far from their mean, depending on its grains' size and orientation.", "Sunlight (AM1.5G) offers 14.8 mA/cm² above the band gap of 1.99 eV, of which a film 500 nm thick on a mirror, with no reflection at its front, absorbs 13.9. With only the radiative loss of a perfect absorber with that gap, a film's efficiency would be 21.6%. That is as uncertain as the absorption near the edge.", "The shift exceeds the gap that it corrects, so the strength of the absorption near the edge is uncertain. r²SCAN misplaces the f levels of Yb, so the transitions from or to them are unreliable.", "Spin–orbit coupling, which is left out, narrows the least direct gap by 0.60 eV, and may move the onsets by as much. The absorption at 589 nm could then be much stronger. A solar cell's efficiency could be far from this one.", "The remaining notes are on the crystal's structure and ground state.", "Another structure of this formula, one built by analogy with a form of Ca₂SiS₄, in space group Pnma, lies 54 meV per atom below the crystal."]}, "run_times": {"this_property": ["HSE06 single point with band energies (14 atoms, 48 k-points, bands at 5 k-points): 2.3 min on 16 vCPUs (AMD EPYC).", "r²SCAN single point with independent-particle optics (14 atoms, 120 k-points, 60-point k-mesh for the optics, 154 bands, k·p interpolation between the k-points): 2.3 min on 4 vCPUs (Intel Xeon).", "r²SCAN single point with independent-particle optics (14 atoms, 120 k-points, 1 k-point for the optics, 38 empty bands): 61 s on 4 vCPUs (Intel Xeon).", "Together these used 50 vCPU-minutes."]}}